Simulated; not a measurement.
{"series": "Ions by the loss of F from FeF2(CO)ₙ, in the gas", "what_changes": "the number of CO ligands, n", "about": "These values are gathered from the members' own records, and the series may have further members that aren't given here. A pair of members is compared in the methods that have both. The methods disagree on it if two put it in opposite orders, each by more than any stated margin, and it's otherwise too close to tell if one is within that margin. Signs are counted likewise. A percentage is null where the mean size is within the margin. Agreement between methods doesn't show that they're right.", "quantities": [{"quantity": "the threshold at 0 K of dissociative attachment, with the electron on what is lost, in eV", "methods_and_checks": ["A threshold is the least energy that an electron has to bring for the parts at rest, with no barrier or resonance calculated, and a negative one means that the step gives out energy. Single points in PySCF, in a triple-zeta basis with diffuse functions (quadruple zeta for CCSD(T)), on ωB97X-D3(BJ) structures, with a shared spin–orbit shift and, unless the value is vertical, zero-point energy. A member may never have been made. Each ion has the lowest form that any start reached. Other isomers weren't searched for, and may lie lower. Thresholds of attachment aren't checked against measurements."], "members": [{"member": "e⁻ + FeF2 → FeF + F⁻", "note": "The quartet of FeF lies too close to its sextet to be sure of its spin.", "ωB97M-V": 2.48, "PBE0-D3(BJ)": 2.36, "r²SCAN-D4": 2.46, "B2GP-PLYP-D3(BJ)": 2.33, "CCSD(T)": 2.44}, {"member": "e⁻ + FeF2(CO) → FeF(CO) + F⁻", "note": "In the reference determinant of B2GP-PLYP-D3(BJ), FeF(CO) is a mixture of spins (⟨S²⟩ is 4.07, against 3.75 for a pure quartet), which makes B2GP-PLYP-D3(BJ) less sure.", "ωB97M-V": 1.67, "r²SCAN-D4": 1.22, "B2GP-PLYP-D3(BJ)": 1.29, "CCSD(T)": 1.66}, {"member": "e⁻ + FeF2(CO)2 → FeF(CO)2 + F⁻", "note": "The methods disagree on the spin of FeF(CO)2: the doublet is lower in r²SCAN-D4 and B2GP-PLYP-D3(BJ), by up to 0.37 eV. The relaxed FeF(CO)2 is taken as the quartet in every method. In the reference determinant of CCSD(T), FeF(CO)2 is a mixture of spins (⟨S²⟩ is 4.07, against 3.75 for a pure quartet), which makes CCSD(T) and B2GP-PLYP-D3(BJ) less sure.", "ωB97M-V": 1.37, "PBE0-D3(BJ)": 1.12, "r²SCAN-D4": 0.9, "B2GP-PLYP-D3(BJ)": 1.41, "CCSD(T)": 1.45}, {"member": "e⁻ + FeF2(CO)3 → FeF(CO)3 + F⁻", "note": "The methods disagree on the spin of FeF(CO)3: the doublet is lower in r²SCAN-D4, by up to 0.13 eV. The relaxed FeF(CO)3 is taken as the quartet in every method. ωB97M-V lies 0.30 eV outside the other functionals' range for this value, so the main value is unsure. In smaller compounds of transition metals where it did so, CCSD(T) usually lay towards the others. Its own record has more doubts.", "ωB97M-V": 0.89, "PBE0-D3(BJ)": 0.51, "r²SCAN-D4": 0.0, "B2GP-PLYP-D3(BJ)": 0.59}, {"member": "e⁻ + FeF2(CO)4 → FeF(CO)4 + F⁻", "note": "The methods disagree on the spin of FeF2(CO)4: the quintet is lower in ωB97M-V, by up to 0.15 eV. The relaxed FeF2(CO)4 is taken as the singlet in every method. The double hybrid lies 0.75 eV outside the other functionals' range for this value. Either side may be wrong, as where one determinant describes a species badly.", "PBE0-D3(BJ)": -0.13, "r²SCAN-D4": 0.01, "B2GP-PLYP-D3(BJ)": -0.88}]}, {"quantity": "the threshold at 0 K of dissociative ionisation, in eV", "methods_and_checks": ["A threshold is the least energy that an electron has to bring for the parts at rest, with no barrier or resonance calculated, and a negative one means that the step gives out energy. Single points in PySCF, in a triple-zeta basis with diffuse functions (quadruple zeta for CCSD(T)), on ωB97X-D3(BJ) structures, with a shared spin–orbit shift and, unless the value is vertical, zero-point energy. A member may never have been made. Each ion has the lowest form that any start reached. Other isomers weren't searched for, and may lie lower. The check that follows covers only the members that are marked as within it. On 16 measured thresholds of dissociative ionisation (of halomethanes, three hydrides and three carbonyls), ωB97M-V is off by a mean of 0.25 eV (2.1%), which passes the limit of 3% that was set beforehand, as do its trends."], "members": [{"member": "e⁻ + FeF2 → FeF⁺ + F + 2 e⁻", "ωB97M-V": 13.88, "PBE0-D3(BJ)": 13.84, "r²SCAN-D4": 14.05, "B2GP-PLYP-D3(BJ)": 13.91, "CCSD(T)": 14.04}, {"member": "e⁻ + FeF2(CO) → FeF(CO)⁺ + F + 2 e⁻", "ωB97M-V": 12.82, "PBE0-D3(BJ)": 12.72, "r²SCAN-D4": 13.0, "B2GP-PLYP-D3(BJ)": 12.76, "CCSD(T)": 12.89}, {"member": "e⁻ + FeF2(CO)2 → FeF(CO)2⁺ + F + 2 e⁻", "ωB97M-V": 12.17, "PBE0-D3(BJ)": 12.06, "r²SCAN-D4": 12.37, "B2GP-PLYP-D3(BJ)": 12.1, "CCSD(T)": 12.26}, {"member": "e⁻ + FeF2(CO)3 → FeF(CO)3⁺ + F + 2 e⁻", "ωB97M-V": 11.6, "PBE0-D3(BJ)": 11.41, "r²SCAN-D4": 11.6, "B2GP-PLYP-D3(BJ)": 11.51}, {"member": "e⁻ + FeF2(CO)4 → FeF(CO)4⁺ + F + 2 e⁻", "note": "The methods disagree on the spin of FeF2(CO)4: the quintet is lower in ωB97M-V, by up to 0.15 eV. The relaxed FeF2(CO)4 is taken as the singlet in every method. The methods disagree on the spin of FeF(CO)4⁺: the singlet is lower in r²SCAN-D4, by up to 0.75 eV. The relaxed FeF(CO)4⁺ is taken as the quintet in every method. Its own record has more doubts.", "ωB97M-V": 10.94, "PBE0-D3(BJ)": 10.98, "r²SCAN-D4": 12.3, "B2GP-PLYP-D3(BJ)": 11.03}], "agreement": {"margin": 0.05, "all methods": {"on_each_member's_sign": {"agree": 5, "disagree": 0}, "on_each_pair's_order": {"agree": 9, "disagree": 1}}, "PBE0-D3(BJ) against ωB97M-V": {"on_each_member's_sign": {"agree": 5, "disagree": 0}, "on_each_pair's_order": {"agree": 10, "disagree": 0}, "mean_difference": -0.08, "mean_absolute_difference_as_percent_of_the_mean_size": 0.8, "mean_absolute_difference_in_changes_between_members_as_percent_of_their_mean_size": 7.5}, "r²SCAN-D4 against ωB97M-V": {"on_each_member's_sign": {"agree": 5, "disagree": 0}, "on_each_pair's_order": {"agree": 9, "disagree": 1}, "mean_difference": 0.382, "mean_absolute_difference_as_percent_of_the_mean_size": 3.1, "mean_absolute_difference_in_changes_between_members_as_percent_of_their_mean_size": 38.7}, "B2GP-PLYP-D3(BJ) against ωB97M-V": {"on_each_member's_sign": {"agree": 5, "disagree": 0}, "on_each_pair's_order": {"agree": 10, "disagree": 0}, "mean_difference": -0.02, "mean_absolute_difference_as_percent_of_the_mean_size": 0.6, "mean_absolute_difference_in_changes_between_members_as_percent_of_their_mean_size": 6.5}, "CCSD(T) against ωB97M-V": {"on_each_member's_sign": {"agree": 3, "disagree": 0}, "on_each_pair's_order": {"agree": 3, "disagree": 0}, "mean_difference": 0.107, "mean_absolute_difference_as_percent_of_the_mean_size": 0.8, "mean_absolute_difference_in_changes_between_members_as_percent_of_their_mean_size": 5.3}}}, {"quantity": "the threshold at 0 K of dissociative attachment, with the electron on what remains, in eV", "methods_and_checks": ["A threshold is the least energy that an electron has to bring for the parts at rest, with no barrier or resonance calculated, and a negative one means that the step gives out energy. Single points in PySCF, in a triple-zeta basis with diffuse functions (quadruple zeta for CCSD(T)), on ωB97X-D3(BJ) structures, with a shared spin–orbit shift and, unless the value is vertical, zero-point energy. A member may never have been made. Each ion has the lowest form that any start reached. Other isomers weren't searched for, and may lie lower. Thresholds of attachment aren't checked against measurements."], "members": [{"member": "e⁻ + FeF2 → FeF⁻ + F", "ωB97M-V": 4.28, "PBE0-D3(BJ)": 4.28, "r²SCAN-D4": 4.35, "B2GP-PLYP-D3(BJ)": 4.37, "CCSD(T)": 4.36}, {"member": "e⁻ + FeF2(CO) → FeF(CO)⁻ + F", "note": "In ωB97M-V, FeF(CO)⁻ is a mixture of spins (⟨S²⟩ is 2.54, against 2.00 for a pure triplet), and no energy is corrected for that.", "ωB97M-V": 3.75, "PBE0-D3(BJ)": 3.47, "r²SCAN-D4": 3.22, "B2GP-PLYP-D3(BJ)": 3.84, "CCSD(T)": 3.49}, {"member": "e⁻ + FeF2(CO)2 → FeF(CO)2⁻ + F", "note": "CCSD(T) is unsure, since its triples move it by 0.70 eV for this value. In ωB97M-V, FeF(CO)2⁻ is a mixture of spins (⟨S²⟩ is 2.55, against 2.00 for a pure triplet), and no energy is corrected for that.", "ωB97M-V": 3.06, "PBE0-D3(BJ)": 2.47, "r²SCAN-D4": 1.87, "B2GP-PLYP-D3(BJ)": 3.0, "CCSD(T)": 2.77}, {"member": "e⁻ + FeF2(CO)3 → FeF(CO)3⁻ + F", "note": "In ωB97M-V, FeF(CO)3⁻ is a mixture of spins (⟨S²⟩ is 2.19, against 2.00 for a pure triplet), and no energy is corrected for that.", "ωB97M-V": 2.16, "PBE0-D3(BJ)": 1.31, "r²SCAN-D4": 0.35, "B2GP-PLYP-D3(BJ)": 1.88}, {"member": "e⁻ + FeF2(CO)4 → FeF(CO)4⁻ + F", "note": "The methods disagree on the spin of FeF2(CO)4: the quintet is lower in ωB97M-V, by up to 0.15 eV. The relaxed FeF2(CO)4 is taken as the singlet in every method. ωB97M-V lies 0.66 eV outside the other functionals' range for this value, so the main value is unsure. In smaller compounds of transition metals where it did so, CCSD(T) usually lay towards the others. Its own record has more doubts.", "PBE0-D3(BJ)": 0.81, "r²SCAN-D4": 0.63, "B2GP-PLYP-D3(BJ)": -1.06}]}]}